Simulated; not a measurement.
{"formula": "K2AuAt", "space_group": "P2_1/m", "property": "refractive index and optical absorption", "method": {"name": "r²SCAN+rVV10 by independent particles, moved to HSE06's gap, without excitons, local fields, phonons or spin–orbit coupling", "program": "dft", "known_error": "In our tests on 54 crystals with direct gaps over 1.2 eV, it missed the refractive index measured below the gap by 3% on average, while Abbe numbers were about a quarter too high, and absorption near the edge was often only half the measured."}, "notes": ["If p, d or f levels of Au and At form a band edge, spin–orbit coupling mixes them, which can brighten a weak or forbidden transition, though not one that parity forbids, and can shrink the spread between polarisations.", "The onsets share the error of HSE06's gap. In our tests on 150 semiconductors to which it gave 1 to 4 eV, HSE06 missed the measured gap by 0.3 eV on average, and was up to about 1 eV too narrow in ionic ones.", "Coordinates of k are in the reciprocal axes of the conventional cell.", "The remaining notes are on the crystal's structure and ground state.", "Nearly all the compounds of At from which the hull is built are copies of like elements' compounds, so a missing competing phase is likelier than usual.", "Spin–orbit coupling, left out unless a result names it, is strong in At. In our r²SCAN tests it raised four astatides' formation energies by 0.2 eV per At atom, lowered KAtF₄'s by as much, and narrowed the astatides' gaps by up to 0.9 eV.", "The gap in r²SCAN+rVV10 is typically 20 to 30% too narrow, by our tests."], "structure": {"cell": {"a": 6.816, "b": 4.925, "c": 9.257, "beta": 102.94}, "sites": [["K", "2e", 0.1722, 0.25, 0.1331], ["K", "2e", 0.3048, 0.25, 0.6949], ["Au", "2e", 0.6187, 0.25, 0.0347], ["At", "2e", 0.7777, 0.25, 0.5971]], "relaxed_in": "r²SCAN+rVV10", "starting_structure": "a guess, made by putting other elements into another crystal's structure, with its cell estimated from like compounds, by learned potentials and a fit to DFT's volumes"}, "values": {"refractive_index_at_long_wavelengths": 2.33, "electronic_permittivity": 5.45, "refractive_index_at_589_nm": 2.76, "refractive_index_at_589_nm_by_polarisation": {"at 3° from c": 2.27, "nearly perpendicular to the bc plane": 2.51, "along b": 3.51}, "birefringence_at_long_wavelengths": 0.505, "birefringence_at_589_nm": 1.243, "abbe_number": null, "onset_of_direct_absorption_at_1_per_μm_eV": 1.61, "onset_above_band_gap_eV": 0.14, "onset_of_direct_absorption_at_10_per_μm_eV": 1.96, "direct_absorption_at_589_nm_per_μm": 17, "efficiency_of_an_ideal_solar_cell_0.5_μm_thick_by_direct_absorption_percent": 26.3}, "ground_state": {"method": "r²SCAN+rVV10", "program": "dft", "energy_above_hull_meV_per_atom": 45, "magnetic_order": "none"}, "notes_on_the_results": {"notes": ["Every transition is moved up by 0.06 eV, which makes the least direct gap 1.55 eV, as in HSE06. The band gap in HSE06 is 1.47 eV, and without phonons nothing is absorbed between the two.", "The transition across r²SCAN+rVV10's least direct gap, at a point near k = (0.16, 0.01, −0.43), is weak: its Kane energy 2|p|²/m is 0.64 eV, as a mean over polarisations. The first transition at that point whose mean Kane energy is 1 eV or more lies 1.47 eV higher.", "Some polarisation reaches 1 per μm at 1.56 eV, and at 2.75 eV all of them do, a spread of 1.19 eV. The first polarisation lies at 26° from a and the last at 4° from c, 73° apart.", "Up to 9 eV, the mean ε₂, smoothed by 0.1 eV, has peaks of 4.9 at 2.1 eV, 5.6 at 3.6 eV, 3.8 at 6.1 eV and 3.5 at 8.6 eV.", "Light of 589 nm lies above the direct gap, so the index there is the real part of a complex one, which we haven't tested and which can change fast with the wavelength. The mean index doesn't rise from 656 nm to 486, where it is 3.05 and 2.47, so it has no Abbe number.", "The mean indices, the absorption, its onsets and the efficiency are from n and k averaged over the three principal polarisations, whose permittivities are the eigenvalues of the complex tensor. The electronic permittivity is the mean of those eigenvalues in the static limit, and so needn't be the mean index squared. At 589 nm the three polarisations have indices of 2.27, 2.51 and 3.51, and coefficients 4πk/λ of 0.62, 8.5 and 41 per μm. The onsets that are given for single polarisations are for linear ones, which needn't be these. Where the polarisations differ much, a real film or powder can be far from their mean, depending on its grains' size and orientation.", "Sunlight (AM1.5G) offers 30.3 mA/cm² above the band gap of 1.47 eV, of which a film 500 nm thick on a mirror, with no reflection at its front, absorbs 24.6 by direct transitions. With only the radiative loss of a perfect absorber with that gap, a film's efficiency would be 26.3%.", "Spin–orbit coupling, which is left out, narrows the band gap by 0.07 eV, but hardly changes the least direct one."]}, "run_times": {"this_property": ["HSE06 single point with band energies (8 atoms, 48 k-points, bands at 9 k-points): 62 s on 16 vCPUs (Intel Xeon).", "r²SCAN+rVV10 single point with independent-particle optics, 2 runs (8 atoms, 60 k-points): 48 s (1 k-point for the optics, 15 empty bands) and 9.4 min (52 empty bands, k·p interpolation between the k-points) on 4 vCPUs (Intel Xeon).", "Together these used 57 vCPU-minutes."]}}